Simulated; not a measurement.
{"formula": "Ag2Al2TeS3", "space_group": "C2", "property": "point defect", "of": {"defect": "Ag vacancy"}, "method": {"name": "r²SCAN supercell at one k-point, searched from several starting structures in PBEsol, corrected for its size, and set against HSE06's band edges", "program": "VASP 6.6.1, with our DFT code for the band edges and the permittivity, and pydefect 0.10.1 for the correction", "known_error": "This sort of defect wasn't checked systematically, but donors' levels deeper than 0.1 eV were 0.4 eV from measured ones on average, and anion vacancies' 0.6 eV, and localised holes were up to 0.8 eV too deep; formation energies were 0.5 eV off for Schottky and Frenkel pairs, nearly all in halides, and a like calculation of neutral oxygen vacancies was 0.8 eV off."}, "notes": ["Charges from +1 to −1 were calculated, in a supercell of 48 atoms whose images lie 10.7 Å apart. There, at one mean-value k-point, away from Γ, VASP relaxed six defect structures with PBEsol, and then, with r²SCAN, the best at each charge that the defect held. A relaxation stops, often at its first step in the second functional, once it is predicted to gain under 4 meV more in the first or 8 meV in the second, and that gain is counted. One that runs out of steps may have up to 50 meV left. The size correction (after Kumagai and Oba) uses a static permittivity of 8.0 to 8.7 by axis.", "The remaining notes are on the crystal's structure and ground state.", "r²SCAN puts Cu's and Ag's filled d levels too high, so such a compound's gap is typically 0.6 to 1.1 eV too narrow, and can close."], "caution": "Some of these results are doubtful; see the notes after them.", "structure": {"cell": {"a": 12.043, "b": 5.796, "c": 6.028, "beta": 117.45}, "sites": [["Ag", "4c", 0.1412, 0, 0.8708], ["Al", "4c", 0.1313, 0.544, 0.3967], ["Te", "2a", 0, 0.3008, 0], ["S", "2b", 0, 0.7446, 0.5], ["S", "4c", 0.2496, 0.2874, 0.6989]], "relaxed_in": "r²SCAN", "starting_structure": "a calculated one from the Open Quantum Materials Database"}, "values": {"host_band_gap_eV": 2.6, "stable_charges": [0, -1], "further_charges_may_be_stable": true, "transition_levels": [{"charges": "0/-1", "above_valence_band_eV": 0.55, "below_conduction_band_eV": 2.05, "kind": "hole localised at the defect"}], "formation_energy_with_fermi_level_at_valence_band_top_eV": {"0": 0.94, "-1": 1.49}, "formation_energy_with_fermi_level_in_mid_gap_eV": 0.19, "growth_for_these_energies": {"favours_the_defect": "most", "chemical_potentials_from_elements_at_0_K_eV": {"Ag": -0.15}, "in_equilibrium_with": ["the phases into which the crystal would decompose, in its place", "elemental Te", "solid Ag₂Te from our own calculations"]}, "opposite_growth": {"chemical_potentials_from_elements_at_0_K_eV": {"Ag": 0.0}, "in_equilibrium_with": ["the phases into which the crystal would decompose, in its place", "elemental Ag"], "adds_to_formation_energy_eV": 0.15}, "unpaired_electrons": {"0": 1, "-1": 0}, "capture_of_a_carrier": {"charge_before": 0, "captures": "electron", "zero_phonon_line_eV": 2.05, "relaxation_energy_eV": 0.25, "mean_phonon_energy_meV": 35, "huang_rhys_factor": 7.2, "classical_barrier_to_nonradiative_capture_eV": 3.18, "emission_peak_if_radiative_eV": 1.8, "emission_width_at_300_K_eV": 0.29}}, "ground_state": {"method": "r²SCAN", "program": "our DFT code", "energy_above_hull_meV_per_atom": 49, "magnetic_order": "none"}, "notes_on_the_results": {"notes": ["Aligned by the mean electrostatic potential, HSE06's valence-band top lies 0.45 eV below r²SCAN's, and its conduction-band bottom 0.09 eV above r²SCAN's, whose gap is 2.06 eV with the supercell's settings. These values leave out spin–orbit coupling, which narrows the ground state's gap by 0.05 eV. Unless it is said below, a deep level stays put while those edges move, so its depth changes by that edge's shift.", "At the level (0/−1) the hole is localised on and around one Te (one with 1 Ag and 2 Al neighbours). Its energy is taken from the orbital that it empties, in the distorted cell with that orbital filled, since r²SCAN would spread it out, and moves with the valence-band top from r²SCAN to HSE06. It isn't known whether the defect can turn positive, since no starting structure put a second hole into the first one's distortion.", "At a charge of −1, its 3 nearest S (at first 2.56 to 2.61 Å away) move about 0.05 Å inwards, and its nearest Te (at first 2.79 Å away) moves about 0.3 Å inwards. At a charge of 0 the defect has the localised hole. 44% of its orbital is on one Te, with 22% on one Ag nearby. The Te's 2 bonds to Al, of 2.59 Å, lengthen by 0.08 Å, and its bond to Ag, of 2.75 Å, lengthens by 0.06 Å.", "These energies put the crystal 49 meV per atom above its competing phases of other formulas, so it is taken as level with them, which narrows the chemical potentials' range or fixes them.", "At a charge of 0 the defect can capture an electron from the conduction-band bottom, which frees 2.05 eV. The atoms then move, by 3.6 amu^½ Å in mass-weighted distance, and give 0.25 eV to phonons, so the emission peaks at 1.80 eV. Of that relaxation, 0.09 eV is the correction for the cell's size, mostly for the ions' polarisation beyond it. The motion and its forces are only those within the cell. By the forces that set off that motion, the phonons' mean energy is 35 meV, and so the Huang–Rhys factor is 7.2. That makes the band 0.22 eV wide at half its height in the cold, and 0.29 eV at 300 K. The two states' parabolas cross 3.2 eV up, which is the classical barrier to capture without light. Any error in HSE06's gap passes into these energies. Stiff modes rule the phonons' mean energy, so the Huang–Rhys factor is a lower bound. In our tests in GaN, this method's emission peaks were 0.15 to 0.9 eV too low.", "With the Fermi level less than 1.11 eV below the conduction-band bottom its energy is below zero, so it would form until it had pushed the Fermi level back.", "HSE06 often makes so wide a gap too narrow, by a few tenths of an eV or, in the widest, by over 2 eV, so levels may lie further from one edge or both than is given, and one just inside the true gap may be missed. The edges' error also passes into the formation energies of charged states, and of those with a shallow or localised carrier."]}, "run_times": {"this_property": ["Our DFT code, r²SCAN single point (8 atoms, 60 k-points): 9 s on 4 vCPUs (AMD EPYC).", "Our DFT code, HSE06 single point with band energies (8 atoms, 60 k-points, bands at 3 k-points): 64 s on 16 vCPUs (AMD EPYC).", "Our DFT code, r²SCAN single point with band energies (8 atoms, 5×5×5 k-mesh, bands at 4 k-points): 18 s on 4 vCPUs (AMD EPYC).", "Our DFT code, r²SCAN DFPT Γ-point phonons, permittivity and Born charges with their ground state (8 atoms, 96 k-points, further k-points of its own for the field's response): 30 s on 16 vCPUs (AMD EPYC).", "pydefect, finite-size charge corrections, 9 runs: 2 to 3 s each on 4 vCPUs (AMD EPYC), summing to 20 s.", "Its runs, timed or not, include those on the perfect crystal, and any on an element, but not those behind its hull of competing phases."]}}